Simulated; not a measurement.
{"formula": "BaAlTaO5", "space_group": "C2/c", "property": "orbital make-up of the electronic states", "method": {"name": "r²SCAN, with Löwdin's projections of the states", "program": "our DFT code", "known_error": "In our tests on 61 crystals, our DFT code and VASP agreed within 0.05 eV on a centre and 1 point on a share nine times in ten, but another choice of orbitals often changes a share by 10 to 60% of itself, and typically moves a centre by 0.1 eV, or by 0.3 for an early metal's d and 0.7 for a metal's p."}, "notes": ["Our DFT code projects the states on free atoms' orbitals, made orthogonal by Löwdin's method, and our own script averages over energy, so counts and shares are approximate.", "A shell's centre is the mean energy of the middle 80% of its filled states, over all its element's atoms, and its marks are the means around their 10% and 90% points. Its count includes its share of the bonds, so a formally empty shell has one too.", "What a shell has below the lowest energy that is counted, as in the 2s bands of N, O and F, is left out, so its count can be short.", "Energies are from the valence-band top, and states are counted down to −12 eV, or −17 for Ba 5p. A shell may have gaps between its marks, so its centre is a mean and needn't be a level. Weight in a distant band can pull a mark far out, and the centre too.", "The shares of the highest filled and the lowest empty state are means over any states that are degenerate with them. Those within 0.3 eV can differ, since a flatter band nearby can outweigh that state.", "The rest of the states lies in shells that aren't named, such as most elements' outer s, or in no orbital, as between the atoms. Most metals' empty p shells aren't projected on, so their neighbours' counts and shares take in part of that weight.", "The empty d shell of Ba is projected on for the shares, and not for the counts.", "The d shell of Ba is wide enough to take in part of the neighbours' states, so its weight in the filled states can be too high.", "These states are calculated without spin–orbit coupling, which would split Ba 5p and Ta 5d.", "The remaining notes are on the crystal's structure and ground state.", "In a wide-gap oxide of Ti, V, Nb, Ta, Mo or W, the gap in r²SCAN is typically 0 to 15% below the measured edge of absorption, by our tests."], "values": {"filled_shells": {"Ba 5p": {"electrons_per_atom": 5.9, "centre_eV": -9.83, "lower_mark_eV": -10.0, "upper_mark_eV": -7.8}, "Al 3p": {"electrons_per_atom": 0.7, "centre_eV": -3.06, "lower_mark_eV": -5.3, "upper_mark_eV": -1.1}, "Ta 5d": {"electrons_per_atom": 2.3, "centre_eV": -3.48, "lower_mark_eV": -5.2, "upper_mark_eV": -1.8}, "O 2p": {"electrons_per_atom": 5.1, "centre_eV": -2.03, "lower_mark_eV": -4.5, "upper_mark_eV": -0.4}}, "shares_within_0.3_eV_of_the_valence_band_top_percent": {"O 2p": 95, "Ba 5d": 1, "Ta 5d": 1, "the rest": 3}, "shares_within_0.3_eV_of_the_conduction_band_bottom_percent": {"Ta 5d": 77, "O 2p": 15, "Al 3p": 2, "Ba 5d": 2, "the rest": 4}, "shares_of_the_highest_filled_state_percent": {"O 2p": 97, "Ba 5d": 1, "Ta 5d": 1, "the rest": 2}, "shares_of_the_lowest_empty_state_percent": {"Ta 5d": 79, "O 2p": 13, "Al 3p": 4, "Ba 5d": 1, "the rest": 4}}, "structure": {"cell": {"a": 7.047, "b": 9.353, "c": 7.521, "beta": 114.51}, "sites": [["Ba", "4e", 0, 0.3323, 0.25], ["Al", "4e", 0, 0.6897, 0.25], ["Ta", "4a", 0, 0, 0], ["O", "4e", 0, 0.056, 0.25], ["O", "8f", 0.0854, 0.1986, 0.6051], ["O", "8f", 0.2043, 0.4282, 0.8985]], "relaxed_in": "r²SCAN", "starting_structure": "a calculated one from the Alexandria database"}, "ground_state": {"method": "r²SCAN", "program": "our DFT code", "energy_above_hull_meV_per_atom": 39, "magnetic_order": "none"}, "notes_on_the_results": {"notes": ["The highest energy at which Ba 5p holds most of the states is −9.68 eV, and the next band begins 4.10 eV above that."]}, "run_times": {"this_property": ["Our DFT code, r²SCAN single point with density of states, 2 runs (16 atoms, 100 k-points, 968-point k-mesh for the density of states): 32 to 33 s each on 16 vCPUs (AMD EPYC).", "Of these, the runs added for the analysis of the shells (methods run: r²SCAN) used 8.8 vCPU-minutes.", "Of these, the runs added for the analysis of the band edges (methods run: r²SCAN) used 8.5 vCPU-minutes.", "A calculation may also rest on runs that weren't added for it."]}}